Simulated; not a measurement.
{"formula": "Ba4YbRu3O12", "space_group": "Cm", "property": "a calculation that gave no result", "of": {"calculation": "harmonic phonons", "settings": {"functional": "r2SCAN", "listed": true}}, "method": {"name": "harmonic phonons, for the crystal as relaxed in r²SCAN", "program": "dft"}, "notes": ["The remaining notes are on the crystal's structure and ground state.", "The crystal's structure is within 0.1 Å of space group C2/m.", "r²SCAN binds trivalent Yb too weakly, by about 0.6 eV for each Yb atom beyond its usual error, and divalent YbCl₂ by 0.4, in our tests against measurement. It also puts Yb's filled 4f levels too high, which narrows the gap of a compound of divalent Yb or closes it.", "Beside the open 4f shell of trivalent Ce, Eu or Yb, the gap in r²SCAN usually opens at the 4f levels, and was 4 to 8 times too narrow in our tests on five oxides.", "The magnetic orders were compared without spin–orbit coupling, which is strong on Ru, and can change which is lowest.", "r²SCAN can choose the wrong magnetic order, or give one to a crystal that really has none."], "caution": "The crystal's structure or ground state is in some doubt; see the notes after the results.", "structure": {"cell": {"a": 10.154, "b": 5.889, "c": 10.242, "beta": 109.96}, "sites": [["Ba", "2a", 0, 0, 0], ["Ba", "2a", 0.1534, 0, 0.4643], ["Ba", "2a", 0.4137, 0, 0.2434], ["Ba", "2a", 0.567, 0, 0.7117], ["Yb", "2a", 0.2835, 0, 0.8555], ["Ru", "2a", 0.6986, 0, 0.0936], ["Ru", "2a", 0.7832, 0, 0.3539], ["Ru", "2a", 0.8682, 0, 0.6173], ["O", "2a", 0.0603, 0, 0.7343], ["O", "2a", 0.5062, 0, 0.9759], ["O", "2a", 0.6691, 0, 0.4764], ["O", "2a", 0.9002, 0, 0.2337], ["O", "4b", 0.1606, 0.2664, 0.2227], ["O", "4b", 0.2483, 0.262, 0.9901], ["O", "4b", 0.3186, 0.2631, 0.721], ["O", "4b", 0.4033, 0.2661, 0.4875]], "relaxed_in": "r²SCAN", "starting_structure": "a guess, made by putting other elements into another crystal's structure, and relaxing or resizing it with learned potentials"}, "ground_state": {"method": "r²SCAN", "program": "dft", "energy_above_hull_meV_per_atom": 0, "magnetic_order": "antiferromagnetic"}, "notes_on_the_results": {"notes": ["No spectrum is given, since one of its calculations didn't finish.", "The remaining notes are on the crystal's structure and ground state.", "The crystal's relaxation began in space group R-3m with 20 atoms in the primitive cell, and didn't keep that symmetry.", "The ground state's band edges weren't searched for again with spin–orbit coupling, so its gap with that may be too wide."]}, "run_times": {"this_calculation": ["r²SCAN single point, 6 runs (spin-polarised): from 18 min (40 atoms, 96 k-points) to 95 min (80 atoms, 48 k-points) on 16 vCPUs, summing to 4.3 h.", "r²SCAN single point, 34 runs (spin-polarised): from 12 min (40 atoms, 96 k-points) to 3.2 h (80 atoms, 48 k-points) on 32 vCPUs, summing to 35 h.", "r²SCAN single point, with its SCF unconverged, 312 runs (spin-polarised): from 17 min (40 atoms, 96 k-points) to 4.4 h (80 atoms, 48 k-points) on 16 vCPUs, summing to 372 h.", "r²SCAN single point, unfinished (80 atoms, 48 k-points, spin-polarised): 5.0 h on 16 vCPUs (Intel Xeon).", "Together these used 7220 vCPU-hours."]}}